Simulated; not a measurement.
{"formula": "MgPtZn2", "space_group": "I4/mmm", "property": "optical response and colour of a metal", "method": {"name": "r²SCAN", "program": "dft", "known_error": "In our tests on 21 metals, its reflectance near 633 nm missed the measured one by 4 percentage points in the median, but by 19 to 28 in copper, TiN and AuAl₂, and in an earlier test by 38 in VN."}, "notes": ["The spectrum is that of independent particles, without local fields or spin–orbit coupling. The free electrons' damping isn't calculated, but taken as 0.1 eV. The transitions between bands are smeared by 0.1 eV, and their lifetimes, which would smooth peaks and dips, are left out.", "A reflectance is a flat surface's at normal incidence, and the colour is that of its mirror reflection in daylight. They and ε are means over polarisations. The film is free-standing and has that mean ε, and the sunlight is AM1.5G. The sphere is far smaller than the wavelength, and a value for a range is a mean over photon energy.", "The lowest plasmon is taken as the first energy at which ε₁ rises through zero with an ε₂ under 2, or under 5 if that zero is sharp. The strongest peak of energy loss can lie far higher. Over 8 eV ε₁ often grazes zero, so the plasmon can be many eV wide, and another zero could have counted. Its energy hasn't been tested against measurement."], "caution": "The crystal's structure or ground state is in some doubt; see the notes after the results.", "structure": {"cell": {"a": 3.836, "c": 7.979}, "sites": [["Mg", "2a", 0, 0, 0], ["Pt", "2b", 0, 0, 0.5], ["Zn", "4d", 0, 0.5, 0.25]], "relaxed_in": "r²SCAN", "starting_structure": "a calculated one from the Open Quantum Materials Database"}, "values": {"unscreened_plasma_energy_of_free_electrons_eV": 6.71, "least_unscreened_plasma_energy_over_polarisations_eV": 5.4, "polarisation_of_plasmon_and_onset": "across c", "lowest_plasmon_eV": 15.31, "interband_onset_eV": null, "reflectance_percent": {"450 nm": 56, "550 nm": 57, "633 nm": 57, "650 nm": 55}, "permittivity_at_633_nm": {"ε1": 3.6, "ε2": 22}, "interband_ε2": {"0.5 eV": 5.8, "0.75 eV": 7.2, "1 eV": 14, "1.25 eV": 14, "1.5 eV": 10, "2 eV": 21, "3 eV": 15, "5 eV": 6.4}, "colour_CIELAB": {"L*": 81, "a*": -1, "b*": 1, "C*": 2}, "sunlight_absorbed_by_an_opaque_piece_percent": 38, "daylight_through_a_10_nm_film_percent": 20, "width_of_hyperbolic_range_eV": 0.0, "absorption_of_a_small_sphere_in_water_um2_per_um3": {"400 to 700 nm": 14, "700 to 1350 nm": 6.6}, "mean_interband_ε2_from_800_to_2500_nm": 11}, "ground_state": {"method": "r²SCAN", "program": "dft", "energy_above_hull_meV_per_atom": 4, "magnetic_order": "none"}, "notes_on_the_results": {"notes": ["The free electrons' plasma energy is 6.71 eV (7.3 across c and 5.4 along c). The plasmon is given for light polarised across c, where the crystal conducts best. That polarisation's ε₁ first rises through zero at 1.62 eV, but with an ε₂ of 14 that is too damped to count as a plasmon. The lowest zero that is sharp, or has little loss, is the plasmon at 15.31 eV.", "Up to 8 eV, the mean ε₂ of the transitions between bands has local peaks of 17 at 1.1 eV and 23 at 2.3 eV. For light polarised across c, the ε₂ of the transitions between bands is already over 1 at 0.3 eV, the lowest energy that is looked at, so no onset is given. A clear window, in which it stays under 1 just above the plasmon, is looked for only where the plasmon lies under 5 eV.", "At 633 nm, by axis, ε is −4.9 + 23i across c and 21 + 21i along c. Depending on the polarisation, it reflects 60% across c and 50% along c, a contrast of 10 points.", "Between 0.5 and 5 eV, a small sphere of it in water absorbs with its most prominent peak at 1.53 eV, where its cross-section for each volume is 11 μm² per μm³ and ε is −4.9 + 12i for the polarisation that absorbs most. By 5 eV that cross-section has risen further, to 86. The sphere's plasmon needs ε₁ near −3.5 and a small ε₂.", "From 0.95 eV to 1.62 eV, ε₁ is negative for one polarisation and positive for another, and that is the widest of several such stretches. But to count as hyperbolic it has to be larger in size than ε₂ in both, and no such range is 0.05 eV wide. Within that stretch it comes nearest at 1.49 eV, where ε is −7.2 + 12i across c and 7.4 + 11i along c.", "The remaining notes are on the crystal's structure and ground state.", "Learned potentials relaxed some other structures of this formula and put them higher, and DFT didn't calculate them, so one may still be lower."]}, "run_times": {"this_property": ["r²SCAN single point with independent-particle optics (4 atoms, 972 k-points, 24 empty bands, k·p interpolation between the k-points): 5.9 min on 4 vCPUs (AMD EPYC)."]}}